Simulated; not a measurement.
{"formula": "CaMgB14", "space_group": "Imma", "property": "surface energy and band edges", "of": {"face": "(0 1 1)", "termination": "CaB2, with 2 B at 0.12 Å beneath it as cut"}, "method": {"name": "r²SCAN on a slab, with HSE06 for the band edges that are marked so", "program": "dft", "known_error": "In our tests on ten faces, ionisation energies were on average 0.4 eV off in HSE06 and 0.8 in r²SCAN, and up to 1.1 and 1.7 too low (MgO), and seven faces' affinities 0.3 and 0.4 eV off on average, and up to 0.9 and 1.2; the surface energy is untested."}, "notes": ["The band edges given are the crystal's own.", "Broken B–B bonds may be left dangling, and a face that rebonds can have a far lower energy and other band edges.", "The surface stress is rough: in our test on one face of a metal, it went from 0.8 to 1.9 N/m with the mesh and the thickness.", "The cut breaks 30.1 Ca–B (2.77 to 2.90 Å) and 25.1 B–B (1.79 to 1.83 Å) bonds per nm², for the two new faces together.", "The slab is bare and stoichiometric. A learned potential (PET-OMat) chose its cut and starting positions, from which r²SCAN relaxed it, with its middle held. A reconstruction may have been missed.", "The remaining notes are on the crystal's structure and ground state.", "The gap in r²SCAN is typically 20 to 30% too narrow, by our tests."], "caution": "Some of these results are doubtful; see the notes after them.", "structure": {"cell": {"a": 5.929, "b": 10.632, "c": 8.256}, "sites": [["Ca", "4e", 0, 0.25, 0.6395], ["Mg", "4c", 0.25, 0.25, 0.25], ["B", "8h", 0, 0.0829, 0.1716], ["B", "8h", 0, 0.1374, 0.3763], ["B", "8h", 0, 0.1654, 0.973], ["B", "16j", 0.158, 0.0599, 0.8392], ["B", "16j", 0.2482, 0.0772, 0.0455]], "relaxed_in": "r²SCAN", "starting_structure": "a calculated one from the Alexandria database", "slab": {"atoms": 96, "thickness_A": 19.6, "surface_cell": {"a": 5.93, "b": 7.35, "gamma": 66.2}}}, "values": {"surface_energy_J_per_m2": 2.74, "ionisation_energy_eV": 4.85, "electron_affinity_eV": 3.56, "ionisation_energy_hse06_eV": 5.19, "electron_affinity_hse06_eV": 3.42, "work_function_eV": 3.79, "gap_at_face_eV": 0.0, "tensile_surface_stress_averaged_over_directions_N_per_m": -1.0, "outer_atoms_move_out_from_slab_middle_A": {"Ca": 0.11, "B": -0.28}}, "ground_state": {"method": "r²SCAN", "program": "dft", "energy_above_hull_meV_per_atom": 22, "magnetic_order": "none"}, "notes_on_the_results": {"notes": ["The face has states of its own at the Fermi level. Moments or a larger reconstruction could open a gap and lower the energy.", "HSE06 was run on a mesh that is coarse for a slab with no gap, so its band edges are less sure.", "The surface stress isn't converged with thickness: a thinner slab gives -1.7 N/m."]}, "run_times": {"this_property": ["The learned potential PET-OMat, first guess at the structure, which DFT may not use (32 atoms): 7 s on 4 vCPUs (AMD EPYC).", "The learned potential PET-OMat, screening and relaxations of candidate slabs, 4 runs: from 2.2 min (at most 200 atoms, 1 face) to 12 min (at most 128 atoms, 12 faces) on 16 vCPUs (AMD EPYC), summing to 20 min.", "r²SCAN single point, 15 runs: from 13 s (64 atoms, 16 k-points, cell with vacuum) to 2.2 min (192 atoms, 12 k-points, cell with vacuum) on 16 vCPUs, summing to 10 min.", "r²SCAN single point, 2 runs: 12 s (32 atoms, 60 k-points) and 24 s (64 atoms, 6 k-points, cell with vacuum) on 4 vCPUs (Intel Xeon).", "r²SCAN relaxation in a fixed cell, 9 runs (cell with vacuum): from 18 s (64 atoms, 6 k-points, 5 steps) to 2.2 min (96 atoms, 49 k-points, 9 steps) on 16 vCPUs, summing to 7.9 min.", "r²SCAN single point with band energies, 3 runs (cell with vacuum): from 49 s (96 atoms, 20 k-points, bands at 22 k-points) to 2.1 min (192 atoms, 12 k-points, bands at 17 k-points) on 16 vCPUs, summing to 4.1 min.", "r²SCAN single point with band energies, 2 runs (32 atoms, bands at 1 k-point): 6 s (32 k-points) and 8 s (75 k-points) on 4 vCPUs (Intel Xeon).", "HSE06 single point with band energies (32 atoms, 75 k-points, bands at 5 k-points): 30 s on 16 vCPUs (Intel Xeon).", "HSE06 single point, 4 runs (cell with vacuum): from 86 s (64 atoms, 16 k-points) to 3.0 min (128 atoms, 6 k-points) on 16 vCPUs, summing to 8.6 min.", "Together these used 14 vCPU-hours.", "These runs were for 4 cuts of its faces together."]}}